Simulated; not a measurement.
{"formula": "UNp4S10", "space_group": "I4/m", "property": "band gap", "method": {"name": "HSE06, without phonons or spin–orbit coupling", "program": "dft", "known_error": "We have no test on such magnets, and in our tests on four magnetic dioxides of actinides HSE06 missed the measured gap by 0.3 eV on average."}, "notes": ["The least direct gap is taken within one spin.", "HSE06's band edges were sought on its k-mesh, at points where the ground state's bands lie at or near their edges, and where its own levels pointed to a narrower gap. So a place that symmetry doesn't fix is usually taken from those bands, and is only rough.", "Spin–orbit coupling, which is left out, splits a partly filled f shell, and may change this gap markedly.", "Coordinates of k are in the reciprocal axes of the conventional cell.", "The remaining notes are on the crystal's structure and ground state.", "A partly filled 5f shell has several states in r²SCAN, and a calculation can end in one that is up to 0.1 eV per atom above the lowest, with another gap and another ranking of the magnetic orders.", "The ground state's moments on uranium and neptunium are the spins alone, without the orbital moments that spin–orbit coupling brings. The real moments on uranium and neptunium, and their order, may be quite different, or they may vanish.", "r²SCAN puts the filled 5f levels of uranium and neptunium too high and the empty ones too low, so the real gap may be much wider than r²SCAN's.", "r²SCAN can choose the wrong magnetic order, or give one to a crystal that really has none."], "caution": "The crystal's structure or ground state is in some doubt; see the notes after the results.", "values": {"band_gap_eV": 1.96, "gap_type": "indirect, but nearly direct", "valence_top_at": "near k = (0.5, 0.5, 0.33)", "conduction_bottom_at": "zone-boundary point k = (0.5, 0, 0.5)", "least_direct_gap_eV": 1.99, "least_direct_gap_at": "zone-boundary point k = (0.5, 0, 0.5)", "band_gap_with_spin_orbit_eV": null}, "structure": {"cell": {"a": 10.283, "c": 6.486}, "sites": [["U", "2a", 0, 0, 0], ["Np", "8h", 0.1996, 0.4003, 0], ["S", "4d", 0, 0.5, 0.25], ["S", "16i", 0.0997, 0.2009, 0.2494]], "relaxed_in": "r²SCAN", "starting_structure": "a calculated one from the Alexandria database"}, "ground_state": {"method": "r²SCAN", "program": "dft", "energy_above_hull_meV_per_atom": 21, "band_gap_eV": 0.37, "band_gap_with_spin_orbit_eV": 0.28, "magnetic_order": "ferromagnetic", "kind_of_order_is_decided_in_this_method": false}, "notes_on_the_results": {"notes": ["Both edges belong to the majority spin.", "HSE06 with spin–orbit coupling isn't set up here for magnets. The change that the coupling makes in r²SCAN would leave a gap of 1.88 eV, but what it does to this partly filled shell there needn't hold in HSE06.", "The remaining notes are on the crystal's structure and ground state.", "A run with spin–orbit coupling can settle in several states, so it was started both afresh and from the saved density of a run without the coupling. The start from the density gives the values with the coupling, since it ended 37 meV per uranium or Np atom below the fresh start, which had no gap, or one under 0.05 eV. These starts can't rule out a still lower state. Each run that read the density was on the DFT code, and its time includes a repeat of the run that saved it.", "The magnetic order is undecided, since the states that were compared may fill their orbitals differently."]}, "run_times": {"this_property": ["HSE06 single point with band energies, 2 runs (15 atoms, 24 k-points, bands at 7 k-points, spin-polarised): 9.6 to 25 min each on 16 vCPUs (Intel Xeon).", "PBEsol+U single point, 4 runs (15 atoms, 3×3×3 k-mesh, spin-polarised): 32 s to 17 min each on 4 vCPUs (Intel Xeon), summing to 36 min.", "PBEsol+U single point (15 atoms, 3×3×3 k-mesh, spin-polarised): 35 s on 16 vCPUs (AMD EPYC).", "PBEsol+U search for the lowest filling of the orbitals (15 atoms, 3×3×3 k-mesh, spin-polarised, light settings): 5.5 min on 4 vCPUs (Intel Xeon).", "Together these used 12 vCPU-hours."]}}